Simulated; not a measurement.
{"formula": "IrBi2", "space_group": "C2/m", "property": "one free layer's structure and bands, and the energy to peel it off the crystal", "method": {"name": "r²SCAN+rVV10", "program": "dft", "known_error": "In our tests its exfoliation energies lay within the wide scatter of measurements for three crystals and 35% under the one measurement for a fourth, and of gapless layers only graphene has been compared, whose work function it put 0.3 eV too low."}, "notes": ["The layer's values leave out spin–orbit coupling.", "The layer was relaxed with about 14 Å of vacuum between its images, keeping its symmetry, and wasn't tested for distortions or unstable vibrations. Its cell is converged to about 0.3% by its stress, with any steps made between relaxations in fixed cells.", "The space group and the ground state are the bulk crystal's, as are the sizes of the errors in the later notes, though their warnings about the method hold for the layer too."], "caution": "Some of these results are doubtful; see the notes after them.", "values": {"exfoliation_energy_meV_per_Å2": 40.1, "exfoliation_energy_meV_per_atom": 164, "layer_band_gap_eV": 0.0, "layer_states_at_fermi_level_per_eV_per_atom": 0.49, "layer_work_function_eV": 3.9, "layer_magnetic_order": "none", "layer_thickness_between_outermost_nuclei_Å": 3.93, "layer_strain_when_freed_percent": -1.0, "layer_spacing_in_the_crystal_Å": 6.27, "shortest_contact_between_layers_Å": 3.54}, "structure": {"free_layer": {"layer_group_in_its_standard_setting": "p2_1/m11", "cell": {"a": 4.004, "b": 6.021, "gamma": 90.0}, "columns": ["element", "x", "y", "height_Å"], "atoms": [["Ir", 0.25, 0.8299, -0.155], ["Ir", 0.75, 0.1701, 0.155], ["Bi", 0.75, 0.889, -1.965], ["Bi", 0.25, 0.3983, -1.242], ["Bi", 0.75, 0.6017, 1.242], ["Bi", 0.25, 0.1111, 1.965]], "relaxed_in": "r²SCAN+rVV10"}, "bulk_crystal": {"cell": {"a": 13.307, "b": 4.043, "c": 6.083, "beta": 109.47}, "sites": [["Ir", "4i", 0.2363, 0, 0.3141], ["Bi", "4i", 0.1525, 0, 0.8251], ["Bi", "4i", 0.4059, 0, 0.714]], "relaxed_in": "r²SCAN+rVV10", "starting_structure": "a calculated one from the Alexandria database"}}, "ground_state": {"method": "r²SCAN+rVV10", "program": "dft", "energy_above_hull_meV_per_atom": 46, "magnetic_order": "none"}, "notes_on_the_results": {"notes": ["The shortest contact between the crystal's layers is Bi–Bi, which may be partly a chemical bond, unlike those in the van der Waals crystals of our tests.", "The remaining notes are on the crystal's structure and ground state.", "The crystal lies 46 meV per atom above another structure of this formula, one from the Materials Project in space group P2_1/c."]}, "run_times": {"this_property": ["r²SCAN+rVV10 single point, 12 runs (6 atoms): from 16 s (126 k-points, spin-polarised, cell with vacuum) to 37 s (1,386 k-points) on 16 vCPUs (AMD EPYC), summing to 5.5 min.", "r²SCAN+rVV10 single point, 2 runs (6 atoms, 126 k-points, cell with vacuum): 21 to 22 s each on 4 vCPUs.", "r²SCAN+rVV10 relaxation in a fixed cell, 4 runs (6 atoms, 126 k-points, cell with vacuum, 5 steps): 11 to 13 s each on 16 vCPUs (AMD EPYC), summing to 47 s.", "r²SCAN+rVV10 single point with band energies (6 atoms, 126 k-points, bands at 182 k-points, cell with vacuum): 15 s on 16 vCPUs (AMD EPYC).", "Together these used 1.8 vCPU-hours."]}}